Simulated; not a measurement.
{"formula": "Ti2NbGa3", "space_group": "Cmmm", "property": "optical response and colour of a metal", "method": {"name": "r²SCAN", "program": "dft", "known_error": "In our tests on 21 metals, its reflectance near 633 nm missed the measured one by 4 percentage points in the median, but by 19 to 28 in copper, TiN and AuAl₂, and in an earlier test by 38 in VN."}, "notes": ["The spectrum is that of independent particles, without local fields or spin–orbit coupling. The free electrons' damping isn't calculated, but taken as 0.1 eV. The transitions between bands are smeared by 0.1 eV, and their lifetimes, which would smooth peaks and dips, are left out.", "A reflectance is a flat surface's at normal incidence, and the colour is that of its mirror reflection in daylight. They and ε are means over polarisations. The film is free-standing and has that mean ε, and the sunlight is AM1.5G. The sphere is far smaller than the wavelength, and a value for a range is a mean over photon energy.", "The lowest plasmon is taken as the first energy at which ε₁ rises through zero with an ε₂ under 2, or under 5 if that zero is sharp. The strongest peak of energy loss can lie far higher. Over 8 eV ε₁ often grazes zero, so the plasmon can be many eV wide, and another zero could have counted. Its energy hasn't been tested against measurement."], "structure": {"cell": {"a": 3.965, "b": 11.907, "c": 3.989}, "sites": [["Ti", "4i", 0, 0.3332, 0], ["Nb", "2a", 0, 0, 0], ["Ga", "2c", 0.5, 0, 0.5], ["Ga", "4j", 0, 0.1691, 0.5]], "relaxed_in": "r²SCAN", "starting_structure": "a calculated one from the Alexandria database"}, "values": {"unscreened_plasma_energy_of_free_electrons_eV": 4.74, "least_unscreened_plasma_energy_over_polarisations_eV": 4.65, "polarisation_of_plasmon_and_onset": "none, as they are those of the mean ε", "lowest_plasmon_eV": 16.33, "interband_onset_eV": null, "reflectance_percent": {"450 nm": 46, "550 nm": 47, "633 nm": 50, "650 nm": 50}, "permittivity_at_633_nm": {"ε1": 1.5, "ε2": 17}, "interband_ε2": {"0.5 eV": 53, "0.75 eV": 39, "1 eV": 32, "1.25 eV": 24, "1.5 eV": 19, "2 eV": 17, "3 eV": 14, "5 eV": 12}, "colour_CIELAB": {"L*": 75, "a*": 1, "b*": 2, "C*": 2}, "sunlight_absorbed_by_an_opaque_piece_percent": 44, "daylight_through_a_10_nm_film_percent": 28, "width_of_hyperbolic_range_eV": 0.0, "absorption_of_a_small_sphere_in_water_um2_per_um3": {"400 to 700 nm": 15, "700 to 1350 nm": 6.3}, "mean_interband_ε2_from_800_to_2500_nm": 32}, "ground_state": {"method": "r²SCAN", "program": "dft", "energy_above_hull_meV_per_atom": 26, "magnetic_order": "none"}, "notes_on_the_results": {"notes": ["The free electrons' plasma energy is 4.74 eV (4.8 along a, 4.6 along b and 4.8 along c). The mean ε₁ first rises through zero at 1.72 eV, but with an ε₂ of 18 that is too damped to count as a plasmon. The lowest zero that is sharp, or has little loss, is the plasmon at 16.33 eV.", "Up to 8 eV, the mean ε₂ of the transitions between bands has a local peak of 14 at 6.4 eV. It is already over 1 at 0.3 eV, the lowest energy that is looked at, so no onset is given. A clear window, in which it stays under 1 just above the plasmon, is looked for only where the plasmon lies under 5 eV.", "At 633 nm, by axis, ε is 2.4 + 17i along a, 2.4 + 19i along b and −0.24 + 15i along c.", "The absorption of a small sphere of it in water has no strong, clear peak between 0.5 and 5 eV, but rises to 35 μm² per μm³ by 5 eV. The sphere's plasmon needs ε₁ near −3.5 and a small ε₂.", "From 5.58 eV to 6.32 eV, ε₁ is negative for one polarisation and positive for another, and that is the widest of several such stretches. But to count as hyperbolic it has to be larger in size than ε₂ in both, and no such range is 0.05 eV wide. Within that stretch it comes nearest at 6.04 eV, where ε is −3.7 + 13i along a, −3.6 + 14i along b and 1.4 + 10i along c."]}, "run_times": {"this_property": ["r²SCAN single point with independent-particle optics (6 atoms, 648 k-points, 324-point k-mesh for the optics, 84 bands, k·p interpolation between the k-points): 69 s on 4 vCPUs (AMD EPYC)."]}}